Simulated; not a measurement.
{"step": "Ta(NH3)Cl3* → Ta(NH3)Cl2* + Cl*", "face": "ε-TaN(10-11)", "about": "Part of a network of reactions for the thermal atomic layer deposition of TaN on itself. The slab was cut from the crystal at rev-vdW-DF2's lattice (a = 5.210, c = 2.913 Å), and is 9.2 Å thick, with its lowest 58% of atoms held and N outermost. In rev-vdW-DF2 it had the lowest surface energy of 12 endings with the film's own formula, of 4 low-index faces that aren't polar, each in its smallest cell. In rev-vdW-DF2's tests of this slab with Cl, CO and an adatom, a finer k-mesh than the energies' moved an energy of adsorption by up to 0.02 eV (0.7%), a wider cell (where the site was the same) by 0.006 eV (0.3%), and more held layers by 0.03 eV (1.1%), where the percentages are of those energies' mean size. Vibrations are taken on a rigid slab, so by the reduced mass the stretch of a bond to one of its N, other than H's, can be a quarter or more too low. The film is taken to be this form of the crystal, though it may grow in another, or be amorphous.", "method": "Plane-wave PAW DFT in our DFT code. rev-vdW-DF2 made the structures and vibrations, from starts that learned potentials proposed, and r²SCAN+rVV10, optB88-vdW and RPBE are single points on those structures. optB88-vdW is close kin to rev-vdW-DF2, so their agreement shows little, and RPBE has no dispersion, so it binds large fragments too weakly. A star marks what is adsorbed. Each fragment is alone in its cell on a clean face, where a film that grows is crowded and rough. Energies are electronic, with no zero-point energy unless they say so. The slab is Ta48N48, with its lowest 56 atoms held, in a cell of 1.12 nm² by 27.5 Å, with a dipole correction. Its k-mesh is 2×2 shifted for structures and 3×3 shifted for energies, which are extrapolated from a Gaussian smearing of 0.2 eV. Each energy had a search for lower electronic states. rev-vdW-DF2's also tested for a magnet, and the other methods have spin only where it found one. Wavenumbers are with the slab held still, so by the reduced mass the stretch of a bond to one of its atoms is too low, by up to about half where that atom is much the lighter. Reactants and products are each at their lowest found, and apart, from runs that aren't among those timed here. Atoms count as bonded within 1.22 times the sum of their covalent radii plus 0.1 Å, and hollows of different stacking aren't told apart.", "search": "The learned potential PET-MAD began 18 scans and 40 guesses with the bonds half made, and refined the lowest, which it also tried at 24 other places. Another learned potential climbed from 32 copies of the lowest tops. DFT tried 3 of the lowest paths, and a lower one may exist. Moves between sites and conformers are taken to be faster than the step. One calculator jumped between all these structures, which is the likely cause of any warning on its trajectory's energy.", "known_errors": ["Against 15 barriers of small molecules on Ru, Rh, Ir and NiAl, derived from measurements (three are those of functionals that match molecular beams, one of them RPBE), the mean absolute error was 0.41 eV (46% of the mean size) in rev-vdW-DF2, 0.50 (55%) in r²SCAN+rVV10, 0.35 (39%) in optB88-vdW and 0.16 (18%) in RPBE. On average rev-vdW-DF2 put the 7 from the gas 0.56 eV (77%) too low, the 5 splittings on the surface 0.29 eV (31%) too low and the 3 recombinations 0.28 eV (22%) too high. In rev-vdW-DF2, 29 differences between them of over 0.2 eV (0.87 on average) were 58% off, and 86% had the right sign. So rev-vdW-DF2 missed our pass mark (0.2 eV and 25%, with differences under 50% off and 85% right in sign). RPBE met it. Trends between faces are barely tested. No measured case had a halogen, a precursor or a large ligand, or was on Mo or a silicide.", "In all 26 whole reactions that were checked against tabulated enthalpies (of metal halides, carbonyls and RuO₄), all four methods put the way from the gaseous precursor to the film too far uphill, by a mean 1.6 to 1.9 eV a molecule (47% to 57% of the mean size). Their spread doesn't show this error, and how it's shared among the steps is unknown.", "A random 162 steps were searched again on PET-MAD alone, about three times as hard and from another seed. In rev-vdW-DF2 its top was over 0.1 eV lower (about 14% of a typical barrier) in 24, and that much higher in 11. Only 10 of the lower ones were converged saddles that lead to the products, and those were at most 0.5 eV lower.", "As a test of the program alone, VASP made r²SCAN+rVV10 single points on the same structures for 1099 steps of smaller fragments without spin. Its barriers differed from our DFT code's by a mean 0.004 eV (0.6% of their mean size), and by at most 0.03."], "outcome": "The top is a saddle that was converged on DFT's forces, with a negative curvature along its mode. DFT relaxations from its two sides gave the structures before and after it. Those could stop at 0.05 eV/Å, so either may be a shelf and no true minimum.", "top_above_the_reactants_eV": {"rev-vdW-DF2": 0.24, "r²SCAN+rVV10": 0.24, "optB88-vdW": 0.22, "RPBE": 0.14, "range": "0.10 eV, 48% of their mean size (0.02 eV without RPBE)"}, "reaction_energy_eV": {"rev-vdW-DF2": -0.5, "r²SCAN+rVV10": -0.55, "optB88-vdW": -0.5, "RPBE": -0.75, "range": "0.25 eV, 43% of their mean size (0.05 eV without RPBE)", "signs": "agree"}, "rates": {"about": "By transition-state theory, at kT/h over the highest in free energy of the top and the two sides, with no tunnelling, diffusion or count of equivalent paths. Where two fragments meet, a constant is per site, and is to be multiplied by both coverages. The adsorbate's atoms vibrate harmonically on a rigid slab, with imaginary modes and those under 50 cm⁻¹ raised to that, which understates the entropy of what is loosely bound.", "°C": [200, 300, 400], "forward": {"rev-vdW-DF2_zero_point_change_to_the_top_eV": 0.0, "rev-vdW-DF2_prefactor_over_the_top_at_300_°C_per_s": "1.9e+12", "log10_rate_constant_per_s": {"rev-vdW-DF2": [9.8, 10.2, 10.5], "r²SCAN+rVV10": [9.7, 10.2, 10.5], "optB88-vdW": [9.9, 10.3, 10.6], "RPBE": [10.8, 11.1, 11.3], "range": [1.1, 0.9, 0.8], "range_without_RPBE": [0.2, 0.1, 0.1]}}, "backward": {"rev-vdW-DF2_zero_point_change_to_the_top_eV": -0.01, "rev-vdW-DF2_prefactor_over_the_top_at_300_°C_per_s": "1.6e+12", "log10_rate_constant_per_s": {"rev-vdW-DF2": [4.4, 5.8, 6.8], "r²SCAN+rVV10": [3.9, 5.4, 6.4], "optB88-vdW": [4.6, 5.9, 6.9], "RPBE": [2.9, 4.5, 5.7], "range": [1.7, 1.4, 1.2], "range_without_RPBE": [0.7, 0.5, 0.5]}}}, "in_rev-vdW-DF2": {"apart": {"Ta(NH3)Cl3*": "Ta to 2 N and 5 Ta; Cl to 1 Ta (×2); Cl to 2 Ta", "Ta(NH3)Cl2*": "Ta to 2 N and 4 Ta; Cl to 1 Ta", "Cl*": "Cl to 2 Ta"}, "along_the_path": {"before": {"eV_against_the_top_on_the_structures_mesh": -0.01, "parting_Ta1–Cl2_Å": 2.84, "bonded": "Ta to 2 N and 3 Ta; Cl to 2 Ta; Cl to 1 Ta"}, "top": {"eV_against_the_top_on_the_structures_mesh": 0.0, "parting_Ta1–Cl2_Å": 3.07, "bonded": "Ta to 2 N and 3 Ta; Cl to 2 Ta; Cl to 1 Ta"}, "after": {"eV_against_the_top_on_the_structures_mesh": -0.66, "parting_Ta1–Cl2_Å": 4.3, "bonded": "Ta to 2 N and 4 Ta; Cl to 1 Ta (×2)"}}, "at_the_top": {"bonds_to_the_slab_Å": {"Ta1–N(s)": [1.97, 2.2], "Ta1–Ta(s)": [2.96, 3.01, 3.02], "Cl2–Ta(s)": [2.51, 2.86], "Cl4–Ta(s)": [2.5]}, "own_bonds_Å": {"Ta1–Cl2": 3.07, "Ta1–Cl3": 2.37, "Ta1–Cl4": 2.51, "Ta1–N5": 2.35, "N5–H6": 1.03, "N5–H7": 1.03, "N5–H8": 1.03}, "bader_charge_e": -0.05, "bader_charges_e": {"Ta1": 1.8, "Cl2": -0.67, "Cl3": -0.62, "Cl4": -0.63, "N5": -1.12, "H6": 0.4, "H7": 0.41, "H8": 0.38}, "work_function_eV": {"clean": 4.28, "with_it": 4.33}, "d_band_centre_of_the_bonded_atoms_when_clean_eV": 0.9, "largest_move_of_a_slab_atom_Å": 0.15, "wavenumbers_cm-1": "42i 58 67 87 113 120 125 136 165 177 212 229 234 277 316 334 611 663 1232 1573 1586 3256 3351 3394", "structure_Å": "Ta1 0.00 0.00 1.17; Cl2 -2.76 1.36 1.23; Cl3 -0.66 -0.85 3.28; Cl4 2.36 -0.01 2.02; N5 0.17 2.09 2.23; H6 -0.09 1.89 3.20; H7 -0.44 2.85 1.89; H8 1.13 2.45 2.24; Ta(s) -1.65 0.45 -1.25; Ta(s) 0.34 -2.20 -0.87; N(s) 0.40 1.04 -0.72; Ta(s) 2.51 0.37 -0.45; N(s) -1.20 -1.18 0.14; Ta(s) -2.90 3.14 -0.53"}}, "run_times": ["a search for a fragment's poses with the learned potential PET-MAD (104 atoms): 563 s on 16 vCPUs (AMD EPYC).", "a search for a step's saddles with the learned potential PET-MAD (104 atoms): 514 s on 16 vCPUs (AMD EPYC).", "rev-vdW-DF2 search for a saddle and its ends in our DFT code, with the learned potential PET-MAD choosing the steps (104 atoms): 2,330 s on 16 vCPUs (Intel Xeon).", "rev-vdW-DF2 relaxation of a slab in our DFT code (96 atoms): 72 s on 16 vCPUs (AMD EPYC).", "rev-vdW-DF2 single point on a slab in our DFT code, with a search for lower electronic states, 3 runs (96 to 104 atoms): 88 to 770 s each on 16 vCPUs (AMD EPYC, Intel Xeon).", "r²SCAN+rVV10 single point on a slab in our DFT code, with a search for lower electronic states, 2 runs (96 to 104 atoms): 280 to 381 s each on 16 vCPUs (AMD EPYC).", "optB88-vdW single point on a slab in our DFT code, with a search for lower electronic states, 2 runs (96 to 104 atoms): 117 to 127 s each on 16 vCPUs (AMD EPYC, Intel Xeon).", "RPBE single point on a slab in our DFT code, with a search for lower electronic states, 2 runs (96 to 104 atoms): 77 to 103 s each on 16 vCPUs (AMD EPYC, Intel Xeon).", "searches for saddles and their ends with a learned potential, and not DFT (104 atoms): 29 s on one shared H100.", "rev-vdW-DF2 force constants of an adsorbate by finite differences in our DFT code, 2 runs (104 atoms): 654 to 1,040 s each on 16 vCPUs (AMD EPYC, Intel Xeon)."]}